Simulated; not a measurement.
{"formula": "BeZnGe2As4", "space_group": "I-4", "property": "surface energy and band edges", "of": {"face": "(0 0 1)", "terminations": ["half a plane of ZnGe, with 2 As at 1.44 Å beneath it as cut", "half a plane of ZnGe, with 2 As at 1.44 Å beneath it as cut"]}, "method": {"name": "r²SCAN on a slab, with HSE06 for the band edges that are marked so", "program": "dft", "known_error": "In our tests on ten faces, ionisation energies were on average 0.4 eV off in HSE06 and 0.8 in r²SCAN, and up to 1.1 and 1.7 too low (MgO), and seven faces' affinities 0.3 and 0.4 eV off on average, and up to 0.9 and 1.2; the surface energy is untested."}, "notes": ["The band edges are the crystal's own, and leave out the face's states in the gap, which either side may hold.", "The cut leaves half of one plane on each side, and a face that ends in a whole plane can have very different values.", "The cut breaks 6.5 Ge–As (2.43 Å) and 6.5 Zn–As (2.43 Å) bonds per nm², for the two new faces together.", "The slab's two sides end in the same planes, but their atoms may lie differently, so its energy and stress are their means, and any pair of numbers has one for each.", "The slab is bare and stoichiometric. A learned potential (PET-OMat) chose its cut and starting positions, from which r²SCAN relaxed it, with its middle held. A reconstruction may have been missed."], "caution": "Some of these results are doubtful; see the notes after them.", "structure": {"cell": {"a": 5.53, "c": 11.049}, "sites": [["Be", "2a", 0, 0, 0], ["Zn", "2c", 0, 0.5, 0.25], ["Ge", "2b", 0, 0, 0.5], ["Ge", "2d", 0, 0.5, 0.75], ["As", "8g", 0.2363, 0.2369, 0.12]], "relaxed_in": "r²SCAN", "starting_structure": "a calculated one from the Open Quantum Materials Database", "slab": {"atoms": 64, "thickness_A": 22.1, "surface_cell": {"a": 5.53, "b": 11.06, "gamma": 90.0}}}, "values": {"mean_surface_energy_J_per_m2": 1.0, "ionisation_energy_eV": [4.48, 4.51], "electron_affinity_eV": [3.57, 3.6], "ionisation_energy_hse06_eV": [4.58, 4.61], "electron_affinity_hse06_eV": [3.27, 3.3], "empty_surface_states_below_conduction_bottom_eV": 0.52, "mean_tensile_surface_stress_averaged_over_directions_N_per_m": 1.5, "outer_atoms_move_out_from_slab_middle_A": [{"Zn": -0.55, "Ge": -0.61}, {"Zn": -0.56, "Ge": -0.59}]}, "ground_state": {"method": "r²SCAN", "program": "dft", "energy_above_hull_meV_per_atom": 9, "magnetic_order": "none"}, "notes_on_the_results": {"notes": ["Relaxing forms new Zn–Ge bonds of 2.45 Å.", "It moves Zn atoms by up to 1.0 Å, so the values are of a face that has rearranged, and may no longer end as it was cut.", "Another cut of this face gives 0.92 J/m², as the mean of its two sides.", "Another cut of this face, which the learned potential puts about as low or lower, wasn't calculated to the end or failed a check.", "The remaining notes are on the crystal's structure and ground state.", "At its size, the gap in r²SCAN is typically 20 to 40% too narrow, by our tests, and can be under half the real one."]}, "run_times": {"this_property": ["The learned potential PET-OMat, first guess at the structure, which DFT may not use (8 atoms): 6 s on 4 vCPUs (AMD EPYC).", "The learned potential PET-OMat, screening and relaxations of candidate slabs, 4 runs (at most 128 atoms): from 51 s (1 face) to 5.9 min (14 faces) on 16 vCPUs (AMD EPYC), summing to 8.8 min.", "r²SCAN single point, 28 runs: from 18 s (16 atoms, 126 k-points) to 6.5 min (80 atoms, 48 k-points, cell with vacuum) on 16 vCPUs (AMD EPYC), summing to 41 min.", "r²SCAN single point, 7 runs: from 13 s (8 atoms, 63 k-points) to 33 s (24 atoms, 9 k-points, cell with vacuum) on 4 vCPUs (AMD EPYC), summing to 2.3 min.", "r²SCAN relaxation in a fixed cell, 9 runs (cell with vacuum): from 25 s (24 atoms, 9 k-points, 6 steps) to 8.7 min (80 atoms, 24 k-points, 8 steps) on 16 vCPUs (AMD EPYC), summing to 19 min.", "r²SCAN single point with band energies, 3 runs (cell with vacuum): from 2.2 min (40 atoms, 25 k-points, bands at 20 k-points) to 3.4 min (64 atoms, 18 k-points, bands at 22 k-points) on 16 vCPUs (AMD EPYC), summing to 8.6 min.", "r²SCAN single point with band energies, 2 runs (8 atoms, bands at 1 k-point): 8 s (4×4×4 k-mesh) and 9 s (5×5×5 k-mesh) on 4 vCPUs (AMD EPYC).", "HSE06 single point with band energies (8 atoms, 5×5×5 k-mesh, bands at 3 k-points): 41 s on 16 vCPUs (AMD EPYC).", "HSE06 single point, 4 runs (cell with vacuum): from 9.8 min (24 atoms, 9 k-points) to 44 min (48 atoms, 6 k-points) on 16 vCPUs (AMD EPYC), summing to 2.1 h.", "Together these used 55 vCPU-hours.", "These runs were for 6 cuts of its faces together."]}}